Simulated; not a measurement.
{"formula": "ZnIn2Te3Se", "space_group": "P1", "property": "point defect", "of": {"defect": "F on Se's site"}, "method": {"name": "HSE06 supercell at one k-point, with the atoms held where r²SCAN+rVV10 left them after a search in PBEsol, and corrected for its size", "program": "VASP 6.6.1, with our DFT code for the band gap and the permittivities, and pydefect 0.10.1 for the correction"}, "notes": ["Charges from +1 to −3 were calculated, in a supercell of 49 atoms whose images lie 11.3 Å apart. There, at one mean-value k-point, away from Γ, VASP relaxed 19 defect structures with PBEsol, and then, with r²SCAN+rVV10, the best at each charge that the defect held. A relaxation stops, often at its first step in the second functional, once it is predicted to gain under 4 meV more in the first or 8 meV in the second, and that gain is counted. One that runs out of steps may have up to 50 meV left. The size correction (after Kumagai and Oba) uses a static permittivity of 11.1 to 11.8 by axis.", "Only the nearest neighbours are listed, so longer bonds may be left out.", "The remaining notes are on the crystal's structure and ground state.", "The gap in r²SCAN+rVV10 is typically 20 to 30% too narrow, by our tests.", "With spin–orbit coupling a gap in r²SCAN+rVV10 is usually too narrow, so it needn't be nearer the real one than the gap without."], "structure": {"cell": {"a": 6.047, "b": 6.06, "c": 7.409, "alpha": 65.96, "beta": 65.98, "gamma": 89.43}, "sites": [["Zn", "1a", 0, 0, 0], ["In", "1a", 0.2355, 0.7572, 0.4841], ["In", "1a", 0.4818, 0.5195, 0.9975], ["Te", "1a", 0.393, 0.3567, 0.7263], ["Te", "1a", 0.6425, 0.1416, 0.2621], ["Te", "1a", 0.8585, 0.9348, 0.7283], ["Se", "1a", 0.0877, 0.6283, 0.247]], "relaxed_in": "r²SCAN+rVV10", "starting_structure": "a calculated one from the Open Quantum Materials Database"}, "values": {"host_band_gap_eV": 1.64, "stable_charges": [1, -1], "transition_levels": [{"charges": "+1/-1", "above_valence_band_eV": 1.03, "below_conduction_band_eV": 0.61}]}, "ground_state": {"method": "r²SCAN+rVV10", "program": "our DFT code", "energy_above_hull_meV_per_atom": 9, "magnetic_order": "none"}, "notes_on_the_results": {"notes": ["VASP then ran HSE06 on five of the defect's structures and on the perfect cell, with the atoms held. Those are the states that were stable in r²SCAN or might become so, and the hybrid hasn't tested any other charge. The valence-band top is the perfect cell's highest level, moved by r²SCAN's step from its k-point to the true top, and the gap of 1.6 eV is HSE06's by our DFT code. These values leave out spin–orbit coupling, which narrows the ground state's gap by 0.21 eV.", "As the Fermi level rises through the gap, the defect's charge goes from +1 to −1. (+1/−1) lies 1.03 eV above the valence-band top and 0.61 eV below the conduction-band bottom. It takes more than one electron at once (negative U), and there the charge 0 lies 0.45 eV higher.", "Counting from the valence-band top, the study from r²SCAN+rVV10's energies, in the same gap, has (+1/−1) at 0.86 eV.", "At a charge of +1, it has 2 In at 2.18 Å, where Se had 1 Zn at 2.47 Å and 2 In at 2.63 Å (of which 1 Zn is now 3.75 Å away), and lies 1.1 Å off the site, and one Zn atom has moved 0.7 Å away from the defect's site. At a charge of −1, it has 1 Zn at 1.94 Å and 1 In at 2.27 Å, where Se had 1 Zn at 2.47 Å and 2 In at 2.63 Å (of which 1 In is now 3.05 Å away), and lies 1.0 Å off the site, and one In atom has moved 0.8 Å towards the defect's site."], "on_the_method": {"known_error": "Twenty donors' levels were 0.13 eV from measured ones on average, but the eight deeper than 0.1 eV were 0.3 off and the worst 1.2."}}, "run_times": {"this_property": ["Our DFT code, r²SCAN single point, 2 runs (7 atoms): 15 s (48 k-points) and 35 s (180 k-points) on 4 vCPUs (AMD EPYC).", "Our DFT code, r²SCAN single point with band energies (7 atoms, 48 k-points, bands at 196 k-points): 14 s on 16 vCPUs (AMD EPYC).", "Our DFT code, r²SCAN single point with band energies (7 atoms, 48 k-points, bands at 22 k-points): 16 s on 4 vCPUs (AMD EPYC).", "Our DFT code, HSE06 single point with band energies (7 atoms, 100 k-points, bands at 3 k-points): 2.4 min on 32 vCPUs (Intel Xeon).", "Our DFT code, r²SCAN single point with band energies (7 atoms, 100 k-points, bands at 4 k-points): 20 s on 4 vCPUs (Intel Xeon).", "Our DFT code, r²SCAN DFPT Γ-point phonons, permittivity and Born charges with their ground state (7 atoms, 120 k-points, 448-point k-mesh for the density and further k-points of its own for the field's response): 4.7 min on 16 vCPUs (Intel Xeon).", "pydefect, finite-size charge corrections, 29 runs: 2 s each on 4 vCPUs, summing to 58 s.", "Its runs, timed or not, include those on the perfect crystal, and the semilocal search for the defect's structures."]}}